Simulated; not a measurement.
{"formula": "Sr3Ni4In2", "space_group": "C2/m", "property": "optical response and colour of a metal", "method": {"name": "r²SCAN", "program": "dft", "known_error": "In our tests on 21 metals, its reflectance near 633 nm missed the measured one by 4 percentage points in the median, but by 19 to 28 in copper, TiN and AuAl₂, and in an earlier test by 38 in VN."}, "notes": ["The spectrum is that of independent particles, without local fields or spin–orbit coupling. The free electrons' damping isn't calculated, but taken as 0.1 eV. The transitions between bands are smeared by 0.1 eV, and their lifetimes, which would smooth peaks and dips, are left out.", "A reflectance is a flat surface's at normal incidence, and the colour is that of its mirror reflection in daylight. They and ε are means over polarisations. The film is free-standing and has that mean ε, and the sunlight is AM1.5G. The sphere is far smaller than the wavelength, and a value for a range is a mean over photon energy.", "The lowest plasmon is taken as the first energy at which ε₁ rises through zero with an ε₂ under 2, or under 5 if that zero is sharp. The strongest peak of energy loss can lie far higher. Over 8 eV ε₁ often grazes zero, so the plasmon can be many eV wide, and another zero could have counted. Its energy hasn't been tested against measurement."], "structure": {"cell": {"a": 10.985, "b": 4.36, "c": 8.69, "beta": 101.6}, "sites": [["Sr", "2a", 0, 0, 0], ["Sr", "4i", 0.3742, 0, 0.6205], ["Ni", "4i", 0.0814, 0, 0.6311], ["Ni", "4i", 0.2509, 0, 0.9207], ["In", "4i", 0.3231, 0, 0.2217]], "relaxed_in": "r²SCAN", "starting_structure": "a calculated one from the Alexandria database"}, "values": {"unscreened_plasma_energy_of_free_electrons_eV": 3.53, "least_unscreened_plasma_energy_over_polarisations_eV": 2.05, "polarisation_of_plasmon_and_onset": "in the direction in which the crystal conducts best", "lowest_plasmon_eV": 10.91, "interband_onset_eV": null, "reflectance_percent": {"450 nm": 52, "550 nm": 53, "633 nm": 54, "650 nm": 54}, "permittivity_at_633_nm": {"ε1": -3.9, "ε2": 13}, "interband_ε2": {"0.5 eV": 66, "0.75 eV": 32, "1 eV": 18, "1.25 eV": 17, "1.5 eV": 16, "2 eV": 13, "3 eV": 7.4, "5 eV": 3.3}, "plasmonic_quality_−ε1/ε2_at_633_nm": 0.29, "colour_CIELAB": {"L*": 78, "a*": 0, "b*": 1, "C*": 1}, "sunlight_absorbed_by_an_opaque_piece_percent": 42, "daylight_through_a_10_nm_film_percent": 35, "width_of_hyperbolic_range_eV": 0.0, "absorption_of_a_small_sphere_in_water_um2_per_um3": {"400 to 700 nm": 25, "700 to 1350 nm": 6.8}, "mean_interband_ε2_from_800_to_2500_nm": 26}, "ground_state": {"method": "r²SCAN", "program": "dft", "energy_above_hull_meV_per_atom": 96, "magnetic_order": "none"}, "notes_on_the_results": {"notes": ["The free electrons' plasma energy is 3.53 eV (4.6 along b, 3.4 at 33° from c and 2.0 at 21° from a). The plasmon is given for light polarised in the direction in which the crystal conducts best. That polarisation's ε₁ first rises through zero at 5.43 eV, but with an ε₂ of 2.7 that is too damped to count as a plasmon. With such a loss a zero counts only if its width is under a fifth of its energy, and this one's width is 4.78 eV. The lowest zero that is sharp, or has little loss, is the plasmon at 10.91 eV.", "Up to 8 eV, the mean ε₂ of the transitions between bands has a local peak of 4.0 at 6.6 eV. For light polarised in the direction in which the crystal conducts best, the ε₂ of the transitions between bands is already over 1 at 0.3 eV, the lowest energy that is looked at, so no onset is given. A clear window, in which it stays under 1 just above the plasmon, is looked for only where the plasmon lies under 5 eV.", "At 633 nm, by axis, ε is −7.8 + 16i at 32° from c, −6.1 + 13i along b and 2.1 + 12i at 21° from a. Depending on the polarisation, the reflectance runs from 42 to 61%, a contrast of 20 points by the unrounded values.", "Between 0.5 and 5 eV, a small sphere of it in water absorbs with its most prominent peak at 4.31 eV, where its cross-section for each volume is 108 μm² per μm³ and ε is −2.5 + 2.6i for the polarisation that absorbs most. The sphere's plasmon needs ε₁ near −3.5 and a small ε₂.", "From 0.93 eV to 2.95 eV, ε₁ is negative for one polarisation and positive for another, and that is the widest of several such stretches. But to count as hyperbolic it has to be larger in size than ε₂ in both, and no such range is 0.05 eV wide. Within that stretch it comes nearest at 1.12 eV, where ε is −25 + 17i along b and 6.4 + 12i at 16° from a."]}, "run_times": {"this_property": ["r²SCAN single point with independent-particle optics (9 atoms, 300 k-points, 159 bands, k·p interpolation between the k-points): 3.1 min on 4 vCPUs (AMD EPYC)."]}}